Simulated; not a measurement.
{"formula": "Rh2HfIn", "space_group": "Fm-3m", "property": "plasma frequency and Fermi velocity", "method": {"name": "r²SCAN", "program": "The DFT code and BoltzTraP2 26.3.1", "known_error": "In our tests on 28 metals, its plasma frequencies missed the measured ones by 13% in the median and were mostly too high, most of all in the magnets Fe and FeSn, at 1.7 and 2.6 times the measured."}, "notes": ["BoltzTraP2 interpolated the bands from 120 irreducible k-points. The sums over the Fermi surface are at 300 K, without spin–orbit coupling. The plasma frequency is Drude's, unscreened. All electrons are taken to have one mean free path λ, which isn't calculated. Correlations that make electrons heavier are left out.", "These are the figures of the magnetic order that is given, and can change much with that order."], "caution": "The crystal's structure or ground state is in some doubt; see the notes after the results.", "structure": {"cell": {"a": 6.439}, "sites": [["Rh", "8c", 0.25, 0.25, 0.25], ["Hf", "4a", 0, 0, 0], ["In", "4b", 0.5, 0.5, 0.5]], "relaxed_in": "r²SCAN", "starting_structure": "a calculated one from the Materials Project"}, "values": {"plasma_frequency_eV": 4.64, "rms_fermi_velocity_1e5_m_per_s": 4.63, "resistivity_times_mean_free_path_1e-16_ohm_m2": 11.4, "spin_polarisation_of_current_percent": 25}, "ground_state": {"method": "r²SCAN", "program": "dft", "energy_above_hull_meV_per_atom": 23, "magnetic_order": "ferromagnetic", "kind_of_order_is_decided_in_this_method": false}, "notes_on_the_results": {"notes": ["The mean plasma frequency is 3.67 eV for the majority spin and 2.84 eV for the minority spin, which add in squares. In these sums the two spins have 0.34 and 0.30 states per eV and atom, with root-mean-square velocities of 5.04 and 4.12 × 10⁵ m/s. With one relaxation time, the current's spin polarisation is 25%, in favour of the majority spin.", "The remaining notes are on the crystal's structure and ground state.", "The crystal lies 23 meV per atom above another structure of this formula, one from OQMD in space group I4/mmm.", "The magnetic order is undecided, since the lowest states are too close to rank with confidence. DFT often gives a metal weak moments that the real one lacks, so this one's may not be real."]}, "run_times": {"this_property": ["r²SCAN single point with band energies, 2 runs (4 atoms, 15×15×15 k-mesh, spin-polarised): 14 s (bands at 47 k-points) and 17 s (bands at 120 k-points) on 4 vCPUs (AMD EPYC).", "r²SCAN single point with band energies (4 atoms, 15×15×15 k-mesh, bands at 320 k-points, spin-polarised): 12 s on 16 vCPUs (AMD EPYC).", "BoltzTraP2, band interpolation and Boltzmann transport, 2 runs (4 atoms, 6 bands): 11 s (47 irreducible k-points) and 11 s (120 irreducible k-points) on 4 vCPUs (Intel Xeon).", "Together these used 6.7 vCPU-minutes."]}}